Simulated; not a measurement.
{"formula": "Ag2In2SeS3", "space_group": "C2", "property": "second-order optical susceptibility", "method": {"name": "r²SCAN perturbation theory to third order, for the electrons at low frequency with the ions held, on the structure from r²SCAN+rVV10", "program": "The DFT code, with our own scripts for the figures over directions", "known_error": "The error of these figures isn't known, since our tests against measurement counted no such run."}, "notes": ["The response has local fields but no excitons, and keeps r²SCAN's own gap, which is about 0.7 eV on its k-mesh, though a mesh can miss the band edges.", "The remaining notes are on the crystal's structure and ground state.", "r²SCAN+rVV10 puts Cu's and Ag's filled d levels too high, so such a compound's gap is typically 0.6 to 1.1 eV too narrow, and can close."], "caution": "Some of these results are doubtful; see the notes after them.", "structure": {"cell": {"a": 12.827, "b": 5.879, "c": 5.974, "beta": 117.4}, "sites": [["Ag", "4c", 0.1346, 0, 0.8647], ["In", "4c", 0.1251, 0.4866, 0.377], ["Se", "2a", 0, 0.7459, 0], ["S", "2b", 0, 0.2502, 0.5], ["S", "4c", 0.2479, 0.2338, 0.2631]], "relaxed_in": "r²SCAN+rVV10", "starting_structure": "a calculated one from the Open Quantum Materials Database"}, "values": {"powder_d_pm_per_V": null, "largest_d_with_pump_and_harmonic_polarised_alike_pm_per_V": null}, "ground_state": {"method": "r²SCAN+rVV10", "program": "dft", "energy_above_hull_meV_per_atom": 7, "magnetic_order": "none"}, "notes_on_the_results": {"notes": ["This run failed a check, so its figures are only in these notes, as calculated, and aren't given as values. In r²SCAN+rVV10 the least direct gap is only 0.69 eV, which is too small for us to rely on a response of third order.", "d = χ⁽²⁾/2 in pm/V, with x along a, y along b and z normal to both: d₂₃ = +16.2, d₁₄ = +12.9, d₁₆ = −6.53, d₂₂ = +0.68, and symmetry gives the rest.", "Kurtz and Perry's root mean square over orientations, as for a powder, is 15.3 pm/V. With the pump and its harmonic polarised alike, d reaches 25.5 pm/V, at θ = 42° from z and φ = 60° from x.", "The electrons' refractive index at low frequency is 2.624 for light polarised at θ = 73° from z and φ = 180° from x; 2.646 along b; 2.673 at θ = 17° from z and φ = 0° from x (x lies along a, and z is normal to a and b). Miller's ratio, the powder's d over the cube of the mean susceptibility of 6.01, is 0.070 pm/V. The run bounds its own numerical error at 0.13 pm/V in an entry of d."]}, "run_times": {"this_property": ["r²SCAN DFPT Raman tensors and χ⁽²⁾ with their ground state (8 atoms, 4×4×4 k-mesh, 7×7×7 k-mesh for the density and further k-points of its own for the field's response): 4.7 min on 16 vCPUs (AMD EPYC)."]}}